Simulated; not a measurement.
{"formula": "PrCu3Mn4O12", "space_group": "Im-3", "property": "plasma frequency and Fermi velocity", "method": {"name": "r²SCAN+U (U = 3 eV on Cu and 1.7 eV on Mn)", "program": "Our DFT code and BoltzTraP2 26.3.1", "known_error": "In our tests on 28 metals, its plasma frequencies missed the measured ones by 13% in the median and were mostly too high, most of all in the magnets Fe and FeSn, at 1.7 and 2.6 times the measured."}, "notes": ["BoltzTraP2 interpolated the bands from 76 irreducible k-points. The sums over the Fermi surface are at 300 K, without spin–orbit coupling. The plasma frequency is Drude's, unscreened. All electrons are taken to have one mean free path λ, which isn't calculated. Correlations that make electrons heavier are left out.", "These figures depend on the U, and this method can leave a real Mott insulator metallic.", "These are the figures of the magnetic order that is given, and can change much with that order.", "The remaining notes are on the crystal's structure and ground state.", "Pr is calculated as trivalent, with its 4f electrons held in the core, so their moment and levels are left out. Its PAW file is pslibrary's, regenerated with an added f projector that was set by agreement with VASP.", "r²SCAN+U can choose the wrong magnetic order, or give one to a crystal that really has none."], "caution": "The crystal's structure or ground state is in some doubt; see the notes after the results.", "values": {"plasma_frequency_eV": 2.04, "rms_fermi_velocity_1e5_m_per_s": 3.38, "resistivity_times_mean_free_path_1e-16_ohm_m2": 42.6, "spin_polarisation_of_current_percent": 100}, "structure": {"cell": {"a": 7.309}, "sites": [["Pr", "2a", 0, 0, 0], ["Cu", "6b", 0, 0.5, 0.5], ["Mn", "8c", 0.25, 0.25, 0.25], ["O", "24g", 0, 0.1812, 0.301]], "relaxed_in": "r²SCAN+U (U = 3 eV on Cu and 1.7 eV on Mn)", "starting_structure": "a calculated one from the Materials Project"}, "ground_state": {"method": "r²SCAN+U", "program": "our DFT code", "energy_above_hull_meV_per_atom": 0, "magnetic_order_without_4f_moments": "ferrimagnetic"}, "notes_on_the_results": {"notes": ["The mean plasma frequency is 2.04 eV for the majority spin and 0.00 eV for the minority spin, which add in squares. In these sums the two spins have 0.14 and 0.00 states per eV and atom. With one relaxation time, the current's spin polarisation is 100%, in favour of the majority spin.", "The remaining notes are on the crystal's structure and ground state.", "The crystal comes out as a metal with its U, which suits insulators: a U favours moments, and an order of charges or orbitals that would open a gap can be missed."]}, "run_times": {"this_property": ["Our DFT code, r²SCAN+U single point with band energies, 3 runs (20 atoms, 8×8×8 k-mesh, spin-polarised): from 17 s (bands at 35 k-points) to 52 s (bands at 320 k-points) on 16 vCPUs (AMD EPYC), summing to 96 s.", "BoltzTraP2, band interpolation and Boltzmann transport, 2 runs (20 atoms, 5 bands): 4 s (35 irreducible k-points) and 4 s (76 irreducible k-points) on 4 vCPUs (AMD EPYC).", "Together these used 26 vCPU-minutes."]}}